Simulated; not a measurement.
{"formula": "RuAl6", "space_group": "Cmcm", "property": "relaxed structure and formation energy", "method": {"name": "r²SCAN", "program": "dft", "known_error": "On alloys and other crystals with few anions or none in our tests, it missed measured formation enthalpies by 0.05 eV per atom and volumes by 1.5% on average."}, "notes": ["A learned potential took the relaxation's first steps, and DFT finished it. No distortion of lower symmetry was looked for, except any that an order of spins or orbitals brings, so the crystal may be unstable against one.", "The hull is built from a list of measured and predicted phases of these elements, in the same method. Most of those were relaxed by a learned potential and then loosely by DFT, which in a few left the potential's cell as it was.", "In our tests the cohesive energies of 22 transition metals missed by 0.4 eV per atom on average, and a compound carries its elements' errors in proportion.", "The states at the Fermi level are averaged over about 0.1 eV.", "A label such as Al1 counts that element's sites, in the structure's order.", "The formation energy is relative to hcp Ru and fcc Al.", "Our list of phases has no other structure of this formula, so none was compared."], "values": {"formation_energy_eV_per_atom": -0.346, "energy_above_hull_meV_per_atom": 0, "cohesive_energy_eV_per_atom": 4.32, "band_gap_eV": 0.0, "states_at_fermi_level_per_eV_per_atom": 0.26, "unenhanced_sommerfeld_coefficient_mJ_per_K2_per_mol_of_atoms": 0.62, "density_g_per_cm3": 4.02, "volume_Å3_per_atom": 15.51, "magnetic_order": "none", "dimensions_of_bonding": 3, "is_polar": false, "nearest_neighbours_Å": {"Ru–Al": 2.5}, "neighbours": {"Ru": "10 Al (2 at 2.50, 2 at 2.56 and 6 at 2.62 Å)", "Al1": "2 Ru at 2.62 Å and 9 Al at 2.70 to 2.96 Å", "Al2": "1 Ru at 2.50 Å and 10 Al at 2.56 to 2.94 Å", "Al3": "2 Ru at 2.56 and 2.62 Å and 9 Al at 2.69 to 2.96 Å"}, "lowest_mixture_of_other_formulas": [{"formula": "Ru4Al13", "space_group": "C2/m", "share_of_atoms": 0.607, "formation_energy_eV_per_atom": -0.57}, {"formula": "Al", "share_of_atoms": 0.393}], "energy_above_that_mixture_meV_per_atom": 0}, "structure": {"cell": {"a": 7.465, "b": 6.505, "c": 8.945}, "sites": [["Ru", "4c", 0, 0.0349, 0.25], ["Al", "8e", 0.1806, 0, 0], ["Al", "8f", 0, 0.3577, 0.0988], ["Al", "8g", 0.1805, 0.7007, 0.25]], "relaxed_in": "r²SCAN", "before_relaxation": {"source": "a calculated one from the Materials Project", "space_group": "Cmcm", "cell": {"a": 7.46, "b": 6.52, "c": 8.913}, "sites": [["Ru", "4c", 0, 0.035, 0.25], ["Al", "8e", 0.181, 0, 0], ["Al", "8f", 0, 0.3572, 0.0984], ["Al", "8g", 0.1809, 0.7019, 0.25]]}}, "notes_on_the_results": {"notes": ["The relaxed crystal is itself among the listed phases, one from the Materials Project, and the Materials Project or the COD lists a sample in its space group.", "No lower state came from starting with parallel or opposed spins.", "Its electrons could fill whole bands, but these overlap the next by at least 0.70 eV."]}, "run_times": {"relaxation_and_ground_state": ["r²SCAN single point, 6 runs (14 atoms): from 4 s (144 k-points, light settings) to 37 s (144 k-points, spin-polarised, light settings) on 4 vCPUs, summing to 1.9 min.", "r²SCAN single point, 5 runs: from 6 s (14 atoms, 400 k-points) to 23 s (28 atoms, 72 k-points, spin-polarised, light settings) on 16 vCPUs (AMD EPYC), summing to 78 s.", "r²SCAN relaxation (14 atoms, 192 k-points, 4 steps): 19 s on 16 vCPUs (AMD EPYC).", "r²SCAN single point with band energies (14 atoms, 216 k-points, bands at 202 k-points): 11 s on 16 vCPUs (AMD EPYC).", "Together these used 36 vCPU-minutes."]}}